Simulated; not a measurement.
{"formula": "C16H10AuN6NaS6", "space_group": "P2_1/c", "property": "band gap", "method": {"name": "HSE06, without phonons or spin–orbit coupling, but for the values that name the coupling", "program": "dft", "known_error": "In our tests on 150 semiconductors to which it gave 1 to 4 eV, HSE06 missed the measured gap by 0.3 eV on average, and was up to about 1 eV too narrow in ionic ones."}, "notes": ["The change that spin–orbit coupling makes to the gap is from HSE06 made self-consistent with it.", "Coordinates of k are in the reciprocal axes of the conventional cell."], "values": {"band_gap_eV": 2.17, "gap_type": "direct", "valence_top_at": "zone-boundary point k = (0.5, 0, 0)", "conduction_bottom_at": "zone-boundary point k = (0.5, 0, 0)", "least_direct_gap_eV": 2.17, "band_gap_with_spin_orbit_eV": 2.16, "least_direct_gap_with_spin_orbit_eV": 2.16}, "structure": {"cell": {"a": 12.93, "b": 10.152, "c": 8.296, "beta": 104.72}, "sites": [["Na", "2a", 0, 0, 0], ["Au", "2d", 0.5, 0, 0.5], ["C", "4e", 0.1082, 0.0677, 0.6538], ["C", "4e", 0.1102, 0.1904, 0.5681], ["C", "4e", 0.1915, 0.5235, 0.1658], ["C", "4e", 0.1949, 0.2212, 0.4979], ["C", "4e", 0.2758, 0.5552, 0.5819], ["C", "4e", 0.274, 0.0075, 0.5939], ["C", "4e", 0.2766, 0.1314, 0.5116], ["C", "4e", 0.3827, 0.5445, 0.5605], ["N", "4e", 0.022, 0.0558, 0.7165], ["N", "4e", 0.0253, 0.2327, 0.0673], ["N", "4e", 0.1891, 0.561, 0.5947], ["H", "4e", 0.1903, 0.6174, 0.2274], ["H", "4e", 0.197, 0.1849, 0.937], ["H", "4e", 0.3856, 0.5858, 0.4398], ["H", "4e", 0.406, 0.0593, 0.0663], ["H", "4e", 0.4387, 0.5984, 0.6593], ["S", "4e", 0.0482, 0.6885, 0.8345], ["S", "4e", 0.3736, 0.6106, 0.1031], ["S", "4e", 0.3827, 0.1751, 0.4272]], "relaxed_in": "r²SCAN+rVV10", "starting_structure": "a measured one from the Crystallography Open Database"}, "ground_state": {"method": "r²SCAN+rVV10", "program": "dft", "energy_above_hull_meV_per_atom": 224, "band_gap_eV": 1.58, "band_gap_with_spin_orbit_eV": 1.58, "magnetic_order": "none"}, "run_times": {"this_property": ["HSE06 single point with band energies, 2 runs (80 atoms): 28 s (4 k-points, bands at 1 k-point) and 50 s (6 k-points, bands at 6 k-points) on 32 vCPUs (AMD EPYC).", "HSE06+SOC single point with band energies (80 atoms, 4 k-points, bands at 1 k-point): 2.1 min on 32 vCPUs (AMD EPYC).", "Together these used 1.8 vCPU-hours."]}}